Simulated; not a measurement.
{"formula": "SrZrO3", "space_group": "Pnma", "property": "surface energy and band edges", "of": {"face": "(0 0 1)", "termination": "2 O, with O at 0.81 Å beneath it as cut"}, "method": {"name": "r²SCAN on a slab, with HSE06 for the band edges that are marked so", "program": "dft", "known_error": "In our tests on ten faces, ionisation energies were on average 0.4 eV off in HSE06 and 0.8 in r²SCAN, and up to 1.1 and 1.7 too low (MgO), and seven faces' affinities 0.3 and 0.4 eV off on average, and up to 0.9 and 1.2; the surface energy is untested."}, "notes": ["The band edges are the crystal's own, and leave out the face's states in the gap.", "The cut breaks 12.5 Sr–O (2.52 to 2.80 Å) and 8.3 Zr–O (2.10 Å) bonds per nm², besides 4.2 Sr–O (3.30 Å) contacts, for the two new faces together.", "The slab is bare and stoichiometric. A learned potential (PET-OMat) chose its cut and starting positions, from which r²SCAN relaxed it, with its middle held. A reconstruction may have been missed.", "The remaining notes are on the crystal's structure and ground state.", "The gap in r²SCAN is typically 20 to 30% too narrow, by our tests."], "values": {"surface_energy_J_per_m2": 1.32, "ionisation_energy_eV": 6.27, "electron_affinity_eV": 1.98, "ionisation_energy_hse06_eV": 6.97, "electron_affinity_hse06_eV": 1.66, "gap_at_face_eV": 4.03, "filled_surface_states_above_valence_top_eV": 0.26, "tensile_surface_stress_averaged_over_directions_N_per_m": 1.4, "outer_atoms_move_out_from_slab_middle_A": {"O": -0.33}}, "structure": {"cell": {"a": 5.84, "b": 8.209, "c": 5.793}, "sites": [["Sr", "4c", 0.0306, 0.25, 0.4933], ["Zr", "4a", 0, 0, 0], ["O", "4c", 0.4812, 0.25, 0.5745], ["O", "8d", 0.2145, 0.5393, 0.7143]], "relaxed_in": "r²SCAN", "starting_structure": "a measured one from the Crystallography Open Database", "slab": {"atoms": 60, "thickness_A": 17.4, "surface_cell": {"a": 5.84, "b": 8.21, "gamma": 90.0}}}, "ground_state": {"method": "r²SCAN", "program": "dft", "energy_above_hull_meV_per_atom": 0, "magnetic_order": "none"}, "run_times": {"this_property": ["The learned potential PET-OMat, first guess at the structure, which DFT may not use (20 atoms): 9 s on 4 vCPUs (AMD EPYC).", "The learned potential PET-OMat, screening and relaxations of candidate slabs, 3 runs (at most 128 atoms): from 66 s (1 face) to 5.6 min (12 faces) on 16 vCPUs (AMD EPYC), summing to 7.8 min.", "r²SCAN relaxation in a fixed cell, 6 runs (cell with vacuum): from 1.7 min (40 atoms, 9 k-points, 5 steps) to 4.1 min (60 atoms, 9 k-points, 10 steps) on 16 vCPUs, summing to 17 min.", "r²SCAN single point, 8 runs: from 6 s (20 atoms, 48 k-points) to 52 s (40 atoms, 12 k-points, cell with vacuum) on 4 vCPUs (AMD EPYC), summing to 3.4 min.", "r²SCAN single point, 5 runs (cell with vacuum): from 42 s (40 atoms, 16 k-points) to 91 s (60 atoms, 16 k-points) on 16 vCPUs, summing to 5.3 min.", "r²SCAN single point with band energies, 3 runs (60 atoms, cell with vacuum): from 3.6 min (12 k-points, bands at 22 k-points) to 6.7 min (16 k-points, bands at 28 k-points) on 16 vCPUs, summing to 14 min.", "r²SCAN single point with band energies (20 atoms, 24 k-points, bands at 1 k-point): 5 s on 4 vCPUs (AMD EPYC).", "HSE06 single point with band energies (20 atoms, 24 k-points, bands at 4 k-points): 88 s on 16 vCPUs (Intel Xeon).", "HSE06 single point, 3 runs (40 atoms, cell with vacuum): from 5.7 min to 8.9 min (both of those: 6 k-points) on 16 vCPUs, summing to 21 min.", "Together these used 18 vCPU-hours.", "These runs were for 3 cuts of its faces together."]}}